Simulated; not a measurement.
{"formula": "Sr2MgGe2O7", "space_group": "P-42_1m", "property": "core-level binding energy in X-ray photoemission", "of": {"line": "Ge 3d5/2"}, "method": {"name": "HSE06 without the valence electrons' spin–orbit coupling, with a core electron taken out of one atom in a supercell of 48 atoms, and the valence electrons relaxed (ΔSCF)", "program": "dft", "known_error": "In our tests without moments, this calculation in HSE06 put 15 measured lines of elements past Ti too low by 0.4 to 2.8 eV, so only differences between one element's crystals should be set against measurements."}, "notes": ["The hole leaves the supercell charged. The DFT code adds 0.80 eV for its periodic images, with the electrons' permittivity of 2.9 to 3.0 that it gives in r²SCAN.", "Counted from the valence band's top, an energy tells as much of that top as of the atom's charge, and a spectrum that is counted from the Fermi level would lie higher.", "The energies are the calculation's own, with no measured line to set their scale. In the supercell, the DFT code's search for a lower state of the electrons was off. Satellites, vibrations and surfaces are left out.", "The remaining notes are on the crystal's structure and ground state.", "The gap in r²SCAN is typically 20 to 30% too narrow, by our tests."], "structure": {"cell": {"a": 8.175, "c": 5.318}, "sites": [["Sr", "4e", 0.1652, 0.6652, 0.4917], ["Mg", "2a", 0, 0, 0], ["Ge", "4e", 0.3572, 0.8572, 0.0505], ["O", "2c", 0, 0.5, 0.817], ["O", "4e", 0.3615, 0.8615, 0.7261], ["O", "8f", 0.0816, 0.1783, 0.7949]], "relaxed_in": "r²SCAN", "starting_structure": "a calculated one from the Materials Project"}, "values": {"binding_energy_from_the_valence_band_top_eV": 27.88, "counted_from": "the valence band's top"}, "ground_state": {"method": "r²SCAN", "program": "dft", "energy_above_hull_meV_per_atom": 0, "magnetic_order": "none"}, "notes_on_the_results": {"notes": ["The same calculation in plain r²SCAN gives 29.50 eV. Part of that difference is the core's own, and alike in all of the element's crystals."]}, "run_times": {"this_property": ["HSE06 single point (24 atoms, 16 k-points): 30 s on 16 vCPUs (AMD EPYC).", "r²SCAN DFPT permittivity and Born charges with their ground state (24 atoms, 24 k-points, further k-points of its own for the field's response): 29 s on 16 vCPUs (AMD EPYC).", "pydefect, image-charge correction: 2 s on 4 vCPUs (AMD EPYC).", "HSE06 ΔSCF core-level binding energy from a ground state and a spin-polarised core-hole run (48 atoms, 2×2×2 k-mesh): 17 min on 16 vCPUs (AMD EPYC).", "r²SCAN single point (24 atoms, 16 k-points): 13 s on 4 vCPUs (AMD EPYC).", "r²SCAN ΔSCF core-level binding energy from a ground state and a spin-polarised core-hole run (48 atoms, 2×2×2 k-mesh): 41 s on 16 vCPUs (AMD EPYC).", "Together these used 5.0 vCPU-hours."]}}